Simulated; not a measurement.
{"formula": "SbNS", "space_group": "P2_1/c", "property": "refractive index and optical absorption", "method": {"name": "r²SCAN+rVV10 by independent particles, moved to HSE06's gap, without excitons, local fields, phonons or spin–orbit coupling", "program": "dft", "known_error": "In our tests on 54 crystals with direct gaps over 1.2 eV, it missed the refractive index measured below the gap by 3% on average, while Abbe numbers were about a quarter too high, and absorption near the edge was often only half the measured."}, "notes": ["Local fields would lower the index and the absorption most for light polarised perpendicular to its layers. In our tests on four layered semiconductors, that index less the one within the layers was 0.2 to 0.6 too high, so a large birefringence may be half the real one, and a small one many times too small or of the wrong sign. If p, d or f levels of Sb form a band edge, spin–orbit coupling mixes them, which can brighten a weak or forbidden transition, though not one that parity forbids, and can shrink the spread between polarisations.", "The onsets share the error of HSE06's gap. In our tests on 150 semiconductors to which it gave 1 to 4 eV, HSE06 missed the measured gap by 0.3 eV on average, and was up to about 1 eV too narrow in ionic ones.", "Coordinates of k are in the reciprocal axes of the conventional cell.", "The remaining notes are on the crystal's structure and ground state.", "The gap in r²SCAN+rVV10 is typically 20 to 30% too narrow, by our tests."], "caution": "The crystal's structure or ground state is in some doubt; see the notes after the results.", "structure": {"cell": {"a": 11.352, "b": 5.011, "c": 8.609, "beta": 131.83}, "sites": [["Sb", "4e", 0.0964, 0.1656, 0.1858], ["N", "4e", 0.4972, 0.1066, -0.016], ["S", "4e", 0.1563, 0.6841, 0.9346]], "relaxed_in": "r²SCAN+rVV10", "starting_structure": "a calculated one from the Alexandria database"}, "values": {"refractive_index_at_long_wavelengths": 2.33, "electronic_permittivity": 5.41, "refractive_index_at_589_nm": 2.59, "refractive_index_at_589_nm_by_polarisation": {"nearly perpendicular to the bc plane": 2.19, "along b": 2.77, "at 9° from c": 2.78}, "birefringence_at_long_wavelengths": 0.36, "birefringence_at_589_nm": 0.595, "abbe_number": null, "onset_of_direct_absorption_at_1_per_μm_eV": 2.35, "onset_above_band_gap_eV": 0.41, "onset_of_direct_absorption_at_10_per_μm_eV": 2.87, "direct_absorption_at_589_nm_per_μm": 0, "efficiency_of_an_ideal_solar_cell_0.5_μm_thick_by_direct_absorption_percent": 11.1}, "ground_state": {"method": "r²SCAN+rVV10", "program": "dft", "energy_above_hull_meV_per_atom": 90, "magnetic_order": "none"}, "notes_on_the_results": {"notes": ["Every transition is moved up by 0.47 eV, which makes the least direct gap 2.34 eV, as in HSE06. The band gap in HSE06 is 1.94 eV, and without phonons nothing is absorbed between the two.", "The transition across r²SCAN+rVV10's least direct gap, at the zone-boundary point k = (0.5, 0, 0), is weak: its Kane energy 2|p|²/m is 0.33 eV, as a mean over polarisations. The first transition at that point whose mean Kane energy is 1 eV or more lies 1.02 eV higher.", "Some polarisation reaches 1 per μm at 2.34 eV, and at 3.02 eV all of them do, a spread of 0.68 eV. The first polarisation lies along b and the last nearly perpendicular to the bc plane, 90° apart.", "Up to 9 eV, the mean ε₂, smoothed by 0.1 eV, has peaks of 6.0 at 3.5 eV, 6.6 at 4.3 eV, 7.4 at 4.8 eV and 6.0 at 5.6 eV.", "The mean index rises by 0.3062 from 656 to 486 nm, for an Abbe number of 5.2, which doesn't count, since the crystal absorbs at or near those wavelengths.", "Sunlight (AM1.5G) offers 16.0 mA/cm² above the band gap of 1.94 eV, of which a film 500 nm thick on a mirror, with no reflection at its front, absorbs 7.5 by direct transitions. With only the radiative loss of a perfect absorber with that gap, a film's efficiency would be 11.1%. With so indirect a gap a real film also absorbs with a phonon's help, as silicon does, and could be far more efficient.", "Spin–orbit coupling, which is left out, narrows the band gap by 0.12 eV, but hardly changes the least direct one.", "The remaining notes are on the crystal's structure and ground state.", "The crystal's relaxation moved far from the starting structure."]}, "run_times": {"this_property": ["HSE06 single point with band energies (12 atoms, 48 k-points, bands at 4 k-points): 19 s on 16 vCPUs (AMD EPYC).", "r²SCAN+rVV10 single point with independent-particle optics (12 atoms, 54 k-points, 116 bands, k·p interpolation between the k-points): 52 s on 4 vCPUs (Intel Xeon).", "r²SCAN+rVV10 single point with independent-particle optics (12 atoms, 54 k-points, 1 k-point for the optics, 24 empty bands): 33 s on 4 vCPUs (Intel Xeon).", "Together these used 11 vCPU-minutes."]}}